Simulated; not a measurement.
{"formula": "YAgSnSe3", "space_group": "Cmcm", "property": "Bader charges", "method": {"name": "r²SCAN, with Bader's analysis of the density", "program": "our DFT code", "known_error": "In our tests on over 100 crystals, our DFT code's and VASP's mean charges of an element differed by 0.01 e in the median, and by about 0.3 e at most, in perchlorates, where our DFT code's match a calculation with all the electrons."}, "notes": ["A Bader charge is not an oxidation state: in a salt it's usually smaller, and in an alloy it also counts how the atoms share the space.", "Our own script averages the atoms' charges, and gives any maximum of the density on a bond between two like atoms of a non-metal or metalloid to those atoms.", "The values leave out spin–orbit coupling.", "The remaining notes are on the crystal's structure and ground state.", "r²SCAN puts Cu's and Ag's filled d levels too high, so such a compound's gap is typically 0.6 to 1.1 eV too narrow, and can close."], "values": {"mean_charges_e": {"Ag": 0.12, "Y": 1.94, "Sn": 1.03, "Se": -1.03}, "mean_basin_volumes_Å3": {"Ag": 19.8, "Y": 15.3, "Sn": 24.0, "Se": 30.2}}, "structure": {"cell": {"a": 4.114, "b": 13.544, "c": 10.736}, "sites": [["Ag", "4c", 0, 0.4705, 0.25], ["Y", "4a", 0, 0, 0], ["Sn", "4c", 0, 0.7569, 0.25], ["Se", "4c", 0, 0.0962, 0.25], ["Se", "8f", 0, 0.3569, 0.0562]], "relaxed_in": "r²SCAN", "starting_structure": "a calculated one from the Open Quantum Materials Database"}, "ground_state": {"method": "r²SCAN", "program": "our DFT code", "energy_above_hull_meV_per_atom": 91, "magnetic_order": "none"}, "run_times": {"this_property": ["Our DFT code, r²SCAN single point with Bader charges (12 atoms, 144 k-points): 25 s on 4 vCPUs (AMD EPYC)."]}}